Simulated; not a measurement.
{"formula": "SrCa3F8", "space_group": "Pm-3m", "property": "Bader charges", "method": {"name": "r²SCAN, with Bader's analysis of the density", "program": "our DFT code", "known_error": "In our tests on over 100 crystals, our DFT code's and VASP's mean charges of an element differed by 0.01 e in the median, and by about 0.3 e at most, in perchlorates, where our DFT code's match a calculation with all the electrons."}, "notes": ["A Bader charge is not an oxidation state: in a salt it's usually smaller, and in an alloy it also counts how the atoms share the space.", "Our own script averages the atoms' charges, and gives any maximum of the density on a bond between two like atoms of a non-metal or metalloid to those atoms.", "The remaining notes are on the crystal's structure and ground state.", "The gap of a halide in r²SCAN is typically 25 to 35% too narrow, by our tests."], "values": {"mean_charges_e": {"Sr": 1.71, "Ca": 1.7, "F": -0.85}, "mean_basin_volumes_Å3": {"Sr": 15.5, "Ca": 11.5, "F": 14.8}}, "structure": {"cell": {"a": 5.531}, "sites": [["Sr", "1a", 0, 0, 0], ["Ca", "3c", 0, 0.5, 0.5], ["F", "8g", 0.2561, 0.2561, 0.2561]], "relaxed_in": "r²SCAN", "starting_structure": "a calculated one from the Alexandria database"}, "ground_state": {"method": "r²SCAN", "program": "our DFT code", "energy_above_hull_meV_per_atom": 13, "magnetic_order": "none"}, "run_times": {"this_property": ["Our DFT code, r²SCAN single point with Bader charges (12 atoms, 256 k-points): 8 s on 4 vCPUs (AMD EPYC)."]}}